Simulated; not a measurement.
{"formula": "Ba3Ho2Cu2PtO10", "space_group": "C2/m", "property": "effective masses", "method": {"name": "r²SCAN without spin–orbit coupling or phonons, as the bare bands' conductivity masses, averaged over each edge's carriers at 300 K", "program": "Our DFT code and BoltzTraP2 26.3.1", "known_error": "We have no test on magnets or on bands as narrow as its electrons' and holes', whose masses depend strongly on the functional, and whose real carriers often hop as small polarons."}, "notes": ["A carrier's mass is the harmonic mean over directions.", "The distance to the next band is the least at one k-point, among the states within 0.1 eV of the edge.", "Spin–orbit coupling on its heavy atoms can change the masses markedly.", "Real 4f levels, which are left out, can lie within the gap, and then take the place of a band edge.", "The moments are held in their order, which a real crystal may have lost at 300 K. Another order, even of nearly the same energy, can halve or double a heavy mass.", "Values are capped at 50 mₑ. A heavier mass is only rough, and the interpolation's noise can make it far too light.", "Coordinates of k are in the reciprocal axes of the conventional cell.", "The remaining notes are on the crystal's structure and ground state.", "Ho is calculated as trivalent, with its 4f electrons held in the core, so their moment and levels are left out. Its PAW file is pslibrary's, regenerated with an added f projector that was set by agreement with VASP.", "The ground state's values with spin–orbit coupling are our DFT code's without it, plus the changes that VASP finds in r²SCAN, since our DFT code can't add it with our PAW files that hold 4f electrons in the core.", "r²SCAN can choose the wrong magnetic order, or give one to a crystal that really has none."], "caution": "Some of these results are doubtful; see the notes after them.", "structure": {"cell": {"a": 12.441, "b": 5.807, "c": 7.375, "beta": 105.6}, "sites": [["Ba", "2a", 0, 0, 0], ["Ba", "4i", 0.1525, 0, 0.538], ["Ho", "4i", 0.311, 0, 0.1259], ["Cu", "4i", 0.4101, 0, 0.7995], ["Pt", "2d", 0, 0.5, 0.5], ["O", "4i", 0.333, 0, 0.4508], ["O", "8j", 0.0179, 0.2806, 0.7198], ["O", "8j", 0.1836, 0.2712, 0.1269]], "relaxed_in": "r²SCAN", "starting_structure": "a calculated one from the Materials Project"}, "values": {"electron_mass_mₑ": 26, "electron_masses_by_direction_mₑ": {"along a": 16, "along b": 18, "normal to the ab plane": "over 50"}, "electron_density_of_states_mass_mₑ": 22, "effective_density_of_conduction_states_at_300_K_per_cm3": 2.6e+21, "conduction_bottom_at": "near k = (1, 0.33, 0)", "distance_to_the_next_conduction_band_of_its_spin_eV": 1.18, "hole_mass_mₑ": 6.4, "hole_masses_by_direction_mₑ": {"at 14° from a": 4.5, "along b": 4.9, "at 14° from the normal to the ab plane": 22}, "hole_density_of_states_mass_mₑ": 5.5, "effective_density_of_valence_states_at_300_K_per_cm3": 3.3e+20, "valence_top_at": "Γ", "distance_to_the_next_valence_band_of_its_spin_eV": 0.1}, "ground_state": {"method": "r²SCAN", "program": "our DFT code", "energy_above_hull_meV_per_atom": 0, "magnetic_order_without_4f_moments": "antiferromagnetic"}, "notes_on_the_results": {"notes": ["Electrons, whose edge lies at a point near k = (1, 0.33, 0): 16.3 mₑ along a, 18.1 along b and 1900 normal to the ab plane, with a harmonic mean of 25.6. Their density-of-states mass, with all bands and valleys, is 22.2 mₑ. At the edge's own wavevector, the next band of its spin lies 1.63 eV higher. Among the states within 0.1 eV of the edge, that vertical distance falls to about 1.18 eV.", "The gap of these bands, 1.47 eV, is well under HSE06's, 3.45, but HSE06 can overstate the gaps of such compounds, so either may be the nearer.", "The remaining notes are on the crystal's structure and ground state.", "Without a U, the gap in r²SCAN of a compound with moments on an open d shell can be several times too narrow."]}, "run_times": {"this_property": ["Our DFT code, r²SCAN single point with band energies, 5 runs (18 atoms, 162 k-points, spin-polarised): from 35 s (bands at 1 k-point) to 1.9 min (bands at 320 k-points) on 16 vCPUs (AMD EPYC), summing to 6.5 min.", "BoltzTraP2, band interpolation and Boltzmann transport (18 atoms, 8 bands, 152 irreducible k-points): 4 s on 4 vCPUs (AMD EPYC).", "Together these used 1.7 vCPU-hours."]}}